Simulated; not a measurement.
{"formula": "NaSmP2S6", "space_group": "P2_1/c", "property": "effective masses", "method": {"name": "r²SCAN without spin–orbit coupling or phonons, as the bare bands' conductivity masses, averaged over each edge's carriers at 300 K", "program": "Our DFT code and BoltzTraP2 26.3.1"}, "notes": ["A carrier's mass is the harmonic mean over directions.", "The distance to the next band is the least at one k-point, among the states within 0.1 eV of the edge.", "Real 4f levels, which are left out, can lie within the gap, and then take the place of a band edge.", "Coordinates of k are in the reciprocal axes of the conventional cell.", "The remaining notes are on the crystal's structure and ground state.", "Sm is calculated as trivalent, with its 4f electrons held in the core, so their moment and levels are left out. Its PAW file is pslibrary's, regenerated with an added f projector that was set by agreement with VASP.", "Sm's empty 4f level may really lie below the conduction band, and narrow the gap.", "The gap in r²SCAN is usually too narrow, unless a real 4f level lies inside it."], "caution": "Some of these results are doubtful; see the notes after them.", "values": {"electron_mass_mₑ": 3.8, "electron_masses_by_direction_mₑ": {"along b": 2.4, "at 2° from a": 3.3, "at 2° from the normal to the ab plane": 12}, "electron_density_of_states_mass_mₑ": 4.8, "effective_density_of_conduction_states_at_300_K_per_cm3": 2.6e+20, "conduction_bottom_at": "near k = (0.04, 0, −0.4)", "distance_to_the_next_conduction_band_eV": 0.0, "hole_mass_mₑ": 2.4, "hole_masses_by_direction_mₑ": {"at 3° from c": 1.9, "at 3° from the normal to the bc plane": 2.5, "along b": 3.1}, "hole_density_of_states_mass_mₑ": 5.2, "effective_density_of_valence_states_at_300_K_per_cm3": 3e+20, "valence_top_at": "near k = (0.3, 0.3, −0.36)", "distance_to_the_next_valence_band_eV": 0.0}, "structure": {"cell": {"a": 11.722, "b": 7.356, "c": 11.123, "beta": 111.6}, "sites": [["Na", "4e", 0.1425, 0.1114, 0.3764], ["Sm", "4e", 0.3473, 0.611, 0.5898], ["P", "4e", 0.1926, 0.6147, 0.2456], ["P", "4e", 0.3243, 0.1031, 0.7484], ["S", "4e", 0.0869, 0.5056, 0.3316], ["S", "4e", 0.1215, 0.6991, 0.0607], ["S", "4e", 0.2189, 0.2037, 0.131], ["S", "4e", 0.3049, 0.6863, 0.8523], ["S", "4e", 0.4065, 0.1866, 0.9348], ["S", "4e", 0.4492, 0.5207, 0.1868]], "relaxed_in": "r²SCAN", "starting_structure": "a measured one from the Crystallography Open Database"}, "ground_state": {"method": "r²SCAN", "program": "our DFT code", "energy_above_hull_meV_per_atom": 0, "magnetic_order_without_4f_moments": "none"}, "notes_on_the_results": {"on_the_method": {"known_error": "We have no test on bands as narrow as its electrons', whose masses depend strongly on the functional, and whose real carriers often hop as small polarons."}}, "run_times": {"this_property": ["Our DFT code, r²SCAN single point with band energies, 7 runs (40 atoms, 12 k-points): from 13 s (bands at 2 k-points) to 2.4 min (bands at 320 k-points) on 16 vCPUs (AMD EPYC), summing to 7.8 min.", "BoltzTraP2, band interpolation and Boltzmann transport (40 atoms, 16 bands, 505 irreducible k-points): 14 s on 4 vCPUs (Intel Xeon).", "Together these used 2.1 vCPU-hours."]}}